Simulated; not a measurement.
{"formula": "BaCa4Au4", "space_group": "P4_2/n", "property": "electric field gradients and quadrupole couplings", "method": {"name": "r²SCAN", "program": "dft", "known_error": "These runs use's own PAW data, which differ from the ground state's."}, "notes": ["The gradients are for atoms at rest. Vzz is the tensor's principal value of largest size. A coupling is the size of eQVzz/h, for the isotope's tabulated quadrupole moment Q (Stone, IAEA, INDC(NDS)-0833, 2021).", "Spin–orbit coupling is left out, which can move the gradients at and beside Au. In our tests it moved some heavy elements' by next to nothing, and Bi's in Bi₂Se₃ by over half."], "caution": "Some of these results are doubtful; see the notes after them.", "structure": {"origin_choice": 2, "cell": {"a": 9.794, "c": 5.927}, "sites": [["Ba", "2a", 0.25, 0.25, 0.25], ["Ca", "8g", 0.094, 0.6457, 0.1555], ["Au", "8g", 0.0497, 0.6028, 0.6528]], "relaxed_in": "r²SCAN", "starting_structure": "a calculated one from the Alexandria database"}, "values": {"sites": {"Ba": {"Vzz_1e21_V_per_m2": 9.32, "asymmetry": 0.0, "isotope": "137Ba", "quadrupole_coupling_size_MHz": 53.2, "highest_NQR_line_MHz": 26.6}, "Ca": {"Vzz_1e21_V_per_m2": -1.65, "asymmetry": 0.77, "isotope": "43Ca", "quadrupole_coupling_size_MHz": 1.63, "highest_NQR_line_MHz": 0.327}, "Au": {"Vzz_1e21_V_per_m2": -19.2, "asymmetry": 0.37, "Vzz_axis": "towards a neighbouring Au", "isotope": "197Au", "quadrupole_coupling_size_MHz": 254, "highest_NQR_line_MHz": 130}}}, "ground_state": {"method": "r²SCAN", "program": "dft", "energy_above_hull_meV_per_atom": 96, "magnetic_order": "none"}, "notes_on_the_results": {"notes": ["By Löwdin's projections in the DFT code, Au's d orbitals hold 9.71 electrons, and dxy + dx²−y² − (dxz + dyz)/2 − dz² is +0.01, with z along the axis of Vzz. These counts move charge from anions to cations, so they compare only between sites with like neighbours, and to about 0.03 electron. A positive imbalance makes Vzz more positive, but uneven p orbitals, which aren't counted, often outweigh it.", "The gradient at Au is less sure than the known error says. Those of linear gold(I) were 11 to 38% too small, and those of square-planar gold(III) up to 1.9 mm/s off, most of all where the measured one is near zero.", "At Ba and Ca, a coarser mesh of k-points may change the gradient by up to a quarter, or by 0.04 × 10²¹ V/m² where it is small."]}, "run_times": {"this_property": ["r²SCAN single point with electric field gradients (18 atoms, 350 k-points): 1.9 min on 4 vCPUs (Intel Xeon).", "r²SCAN single point with electric field gradients on a coarser k-mesh as a check (18 atoms, 160 k-points): 1.9 min on 4 vCPUs (Intel Xeon).", "r²SCAN single point (18 atoms, 160 k-points): 36 s on 16 vCPUs (Intel Xeon).", "Together these used 25 vCPU-minutes."]}}